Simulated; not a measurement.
{"formula": "Ge2OF4", "space_group": "Cc", "property": "phonon spectrum", "method": {"name": "harmonic phonons by finite displacements in r²SCAN+rVV10", "program": "Our DFT code for the forces and phonopy 4.13 for the interpolation, with our own scripts for the force constants and sums", "known_error": "In our tests of r²SCAN, 11 of 136 crystals with a measured structure had an imaginary mode, and in 7 crystals whose lowest mode was at 20i to 73i cm⁻¹, VASP's lay within 9 cm⁻¹ of it."}, "notes": ["The force constants are from frozen waves at 6 distinct wavevectors, on a superlattice that is at least 10 Å across.", "The LO–TO splitting is from Born charges and ε∞ found by perturbation theory in our DFT code with r²SCAN.", "The optical frequencies at Γ are without the shift of the longitudinal modes.", "The zone's boundary is listed only where a wave doubles the cell.", "A negative frequency is an imaginary one.", "Wavevectors q are in the reciprocal axes of the conventional cell. After ≡ comes the shortest equivalent one.", "The remaining notes are on the crystal's structure and ground state.", "The gap of a halide in r²SCAN+rVV10 is typically 25 to 35% too narrow, by our tests."], "caution": "Some of these results are doubtful; see the notes after them.", "values": {"has_imaginary_modes": true, "most_imaginary_frequency_cm-1": -18, "most_imaginary_at": "q = (1, 0, 0) ≡ (0, 1, 0)", "highest_frequency_cm-1": 969, "optical_frequencies_at_gamma_cm-1": [28, 35, 43, 44, 60, 84, 87, 95, 100, 114, 129, 134, 150, 158, 191, 195, 216, 220, 231, 239, 243, 247, 268, 268, 298, 310, 344, 411, 419, 451, 452, 660, 665, 710, 717, 726, 733, 906, 934], "highest_longitudinal_frequency_at_gamma_cm-1": 969, "frequencies_at_zone_boundary_cm-1": {"q = (1, 0, 0) ≡ (0, 1, 0)": [-18, 16, 32, 36, 43, 48, 56, 58, 73, 82, 89, 97, 111, 122, 147, 156, 158, 190, 197, 214, 227, 239, 242, 247, 249, 266, 295, 297, 314, 347, 419, 441, 450, 454, 666, 666, 711, 718, 726, 753, 934, 937], "q = (1/2, 1/2, 1/2)": [21, 33, 36, 38, 47, 54, 60, 71, 79, 88, 94, 98, 114, 134, 138, 146, 170, 171, 190, 202, 230, 235, 238, 244, 254, 268, 274, 310, 341, 344, 416, 418, 448, 455, 662, 665, 708, 724, 731, 748, 918, 928], "q = (1/2, 1/2, 0)": [24, 34, 40, 44, 50, 55, 66, 71, 78, 93, 97, 102, 105, 116, 141, 152, 160, 203, 204, 212, 226, 229, 238, 243, 247, 267, 282, 286, 300, 342, 405, 436, 455, 458, 670, 675, 714, 715, 728, 729, 919, 942], "q = (0, 0, 1/2)": [30, 30, 37, 37, 57, 57, 70, 70, 85, 85, 99, 99, 122, 122, 142, 142, 174, 174, 213, 213, 231, 231, 247, 247, 255, 255, 292, 292, 343, 343, 405, 405, 455, 455, 666, 666, 716, 716, 741, 741, 915, 915], "q = (1, 0, 1/2) ≡ (0, 1, 1/2)": [30, 30, 34, 34, 52, 52, 75, 75, 90, 90, 98, 98, 118, 118, 144, 144, 178, 178, 209, 209, 227, 227, 246, 246, 271, 271, 282, 282, 342, 342, 406, 406, 455, 455, 665, 665, 716, 716, 740, 740, 915, 915]}, "dispersion_cm-1": {"(ζ, 0, 0)": {"ζ = 0": [0, 0, 0, 28, 35, 44, 44, 60, 85, 87, 95, 100, 114, 133, 134, 150, 158, 195, 195, 216, 220, 231, 242, 247, 268, 268, 271, 299, 310, 344, 411, 435, 452, 452, 660, 690, 710, 717, 726, 733, 906, 968], "ζ = 1/2*": [28, 30, 38, 47, 49, 57, 63, 72, 77, 95, 95, 102, 105, 116, 140, 153, 160, 203, 204, 212, 227, 228, 240, 241, 248, 267, 281, 287, 300, 342, 405, 436, 456, 458, 670, 675, 714, 715, 728, 729, 919, 942], "ζ = 1": [-18, 16, 32, 36, 43, 48, 56, 58, 73, 82, 89, 97, 111, 122, 147, 156, 158, 190, 197, 214, 227, 239, 242, 247, 249, 266, 295, 297, 314, 347, 419, 441, 450, 454, 666, 666, 711, 718, 726, 753, 934, 937]}, "(0, ζ, 0)": {"ζ = 0": [0, 0, 0, 30, 35, 43, 45, 60, 84, 87, 95, 100, 114, 129, 134, 150, 161, 191, 199, 220, 230, 235, 239, 243, 247, 268, 295, 298, 316, 347, 419, 441, 451, 453, 665, 667, 710, 718, 726, 754, 934, 937], "ζ = 1/2*": [-12, 14, 24, 32, 38, 44, 49, 59, 77, 88, 94, 101, 105, 129, 140, 153, 160, 191, 198, 216, 229, 237, 240, 246, 247, 267, 295, 297, 315, 347, 419, 441, 451, 453, 665, 667, 710, 718, 726, 753, 934, 937], "ζ = 1": [-18, 16, 32, 36, 43, 48, 56, 58, 73, 82, 89, 97, 111, 122, 147, 156, 158, 190, 197, 214, 227, 239, 242, 247, 249, 266, 295, 297, 314, 347, 419, 441, 450, 454, 666, 666, 711, 718, 726, 753, 934, 937]}, "(0, 0, ζ)": {"ζ = 0": [0, 0, 0, 28, 36, 43, 44, 63, 85, 87, 95, 102, 114, 132, 134, 155, 158, 191, 195, 216, 221, 231, 243, 247, 266, 268, 286, 310, 342, 344, 411, 419, 452, 457, 660, 676, 712, 717, 733, 744, 906, 938], "ζ = 5/24*": [-33, -5, 23, 41, 49, 54, 60, 71, 75, 86, 96, 101, 115, 131, 136, 156, 158, 194, 198, 208, 223, 235, 241, 246, 257, 270, 291, 303, 342, 346, 405, 416, 453, 457, 661, 674, 711, 719, 733, 745, 908, 930], "ζ = 1/4*": [-31, 9, 27, 41, 53, 56, 61, 68, 78, 89, 95, 102, 114, 129, 137, 157, 157, 193, 201, 207, 224, 236, 241, 246, 255, 270, 291, 301, 342, 346, 404, 415, 453, 457, 661, 673, 712, 719, 733, 745, 909, 928], "ζ = 1/2": [30, 30, 37, 37, 57, 57, 70, 70, 85, 85, 99, 99, 122, 122, 142, 142, 174, 174, 213, 213, 231, 231, 247, 247, 255, 255, 292, 292, 343, 343, 405, 405, 455, 455, 666, 666, 716, 716, 741, 741, 915, 915]}}, "density_of_states": {"bin_width_cm-1": 50, "percent_of_modes": [10, 15, 10, 8, 14, 8, 6, 0, 5, 4, 0, 0, 0, 5, 9, 0, 0, 0, 5, 0], "percent_imaginary": 0.7}, "mean_frequency_cm-1": null, "zero_point_energy_meV_per_atom": null, "vibrational_entropy_J_per_K_mol_atoms": null, "isochoric_heat_capacity_J_per_K_mol_atoms": null}, "structure": {"cell": {"a": 5.458, "b": 18.703, "c": 5.25, "beta": 121.46}, "sites": [["Ge", "4a", 0, 0.0539, 0], ["Ge", "4a", 0.0361, 0.335, 0.6985], ["O", "4a", 0.249, 0.1264, 0.1844], ["F", "4a", 0.0463, 0.3283, 0.3803], ["F", "4a", 0.1176, 0.253, 0.8659], ["F", "4a", 0.2304, 0.0105, 0.8584], ["F", "4a", 0.3431, 0.3844, 0.9287]], "relaxed_in": "r²SCAN+rVV10", "starting_structure": "a calculated one from the Alexandria database"}, "ground_state": {"method": "r²SCAN+rVV10", "program": "our DFT code", "energy_above_hull_meV_per_atom": 121, "magnetic_order": "none"}, "notes_on_the_results": {"notes": ["There are imaginary modes at 1 of the 6 wavevectors that were calculated. The lowest calculated mode is 18i cm⁻¹ at the zone-boundary point q = (1, 0, 0) ≡ (0, 1, 0). It has 47% of its kinetic energy on Ge, 38% on F and 15% on O. F moves furthest. So the crystal would probably distort at 0 K, unless zero-point motion prevents it. Heat can make such a structure stable, which harmonic phonons can't show. The interpolation between the waves goes down to 32i cm⁻¹, which may be its own error.", "The sums over the modes don't count as values, since they need every mode to be real. With every imaginary mode, which is 0.7% of all, taken as a real one of the same size, the sums over the zone give a mean frequency of 299 cm⁻¹, a zero-point energy of 55.6 meV per atom, and at 298 K an entropy of 29.7 and a heat capacity of 20.1 J/(K·mol of atoms). The lowest gap in the spectrum runs from 352 to 401 cm⁻¹.", "The dispersion's lines are in the reciprocal axes of the conventional cell, and run from Γ up to the wave that doubles the primitive cell. A point with * is interpolated, which is least sure for the lowest branches, and can make a real mode imaginary. At ζ = 0 the longitudinal modes have their shift for that direction. A mode with * that lies below the lowest calculated one may be the interpolation's own error. Here the interpolation may well make the lowest modes too soft.", "The remaining notes are on the crystal's structure and ground state.", "The crystal's relaxation moved far from the starting structure."]}, "run_times": {"this_property": ["Our DFT code, r²SCAN+rVV10 single point (14 atoms, 72 k-points): 21 s on 4 vCPUs (AMD EPYC).", "Our DFT code, r²SCAN+rVV10 single point, 189 runs: from 6 s (14 atoms, 72 k-points) to 31 s (28 atoms, 36 k-points) on 16 vCPUs, summing to 36 min.", "Our DFT code, r²SCAN DFPT permittivity and Born charges with their ground state (14 atoms, 48 k-points, further k-points of its own for the field's response): 11 s on 16 vCPUs (AMD EPYC).", "phonopy, phonon spectrum and thermal properties from given force constants (14 atoms): 6 s on 4 vCPUs (AMD EPYC).", "phonopy, phonon density of states from given force constants (14 atoms): 3 s on 4 vCPUs (AMD EPYC).", "phonopy, phonon dispersion from given force constants (14 atoms): 2 s on 4 vCPUs (AMD EPYC).", "Together these used 9.6 vCPU-hours."]}}